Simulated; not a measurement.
{"formula": "NaIn2I3", "space_group": "Immm", "property": "effective masses", "method": {"name": "r²SCAN+rVV10 without spin–orbit coupling or phonons, as the bare bands' conductivity masses, averaged over each edge's carriers at 300 K", "program": "The DFT code and BoltzTraP2 26.3.1", "known_error": "In our tests against HSE06 with spin–orbit coupling, r²SCAN's mean masses were 8% off for the electrons of 12 semiconductors and 13% off for the holes of nine, which were mostly too light."}, "notes": ["A carrier's mass is the harmonic mean over directions.", "The distance to the next band is the least at one k-point, among the states within 0.1 eV of the edge.", "Spin–orbit coupling on its heavy atoms can change the masses markedly.", "Coordinates of k are in the reciprocal axes of the conventional cell.", "The remaining notes are on the crystal's structure and ground state.", "The gap of a halide in r²SCAN+rVV10 is typically 25 to 35% too narrow, by our tests."], "structure": {"cell": {"a": 4.64, "b": 6.767, "c": 14.647}, "sites": [["Na", "2a", 0, 0, 0], ["In", "4i", 0, 0, 0.3313], ["I", "2d", 0.5, 0, 0.5], ["I", "4j", 0.5, 0, 0.1493]], "relaxed_in": "r²SCAN+rVV10", "starting_structure": "a calculated one from the Alexandria database"}, "values": {"electron_mass_mₑ": 0.42, "electron_masses_by_direction_mₑ": {"along c": 0.33, "along b": 0.45, "along a": 0.51}, "electron_density_of_states_mass_mₑ": 0.65, "effective_density_of_conduction_states_at_300_K_per_cm3": 1.3e+19, "conduction_bottom_at": "zone-boundary point k = (0.5, 0.5, 0)", "distance_to_the_next_conduction_band_eV": 0.77, "hole_mass_mₑ": 0.47, "hole_masses_by_direction_mₑ": {"along b": 0.28, "along c": 0.55, "along a": 1.0}, "hole_density_of_states_mass_mₑ": 0.83, "effective_density_of_valence_states_at_300_K_per_cm3": 1.9e+19, "valence_top_at": "near k = (0, 0.55, 0)", "distance_to_the_next_valence_band_eV": 0.69}, "ground_state": {"method": "r²SCAN+rVV10", "program": "dft", "energy_above_hull_meV_per_atom": 52, "magnetic_order": "none"}, "run_times": {"this_property": ["r²SCAN+rVV10 single point with band energies, 2 runs (6 atoms, 48 k-points): 9 s (bands at 1 k-point) and 14 s (bands at 48 k-points) on 4 vCPUs (Intel Xeon).", "r²SCAN+rVV10 single point with band energies, 5 runs (6 atoms, 48 k-points): from 8 s (bands at 221 k-points) to 21 s (bands at 320 k-points) on 16 vCPUs, summing to 65 s.", "BoltzTraP2, band interpolation and Boltzmann transport (6 atoms, 2 bands, 740 irreducible k-points): 18 s on 4 vCPUs (AMD EPYC).", "Together these used 20 vCPU-minutes."]}}